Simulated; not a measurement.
{"formula": "Fe0.233Nb0.767B", "space_group": "Cmcm", "property": "random alloy", "of": {"alloy": "Fe1-xNbxB", "x": 0.767}, "method": {"name": "r²SCAN on a special quasirandom cell of 60 atoms, at 0 K and without the entropy of mixing", "program": "The DFT code, and icet 4.0 for the arrangement", "known_error": "We have no test on such alloys, and in our tests on eight alloys of two metals, the mixing energy missed the measured or fitted one by 17 meV per atom on average, and by 48 in Cu–Au."}, "notes": ["The cell's spins were started in the ferromagnetic order that was found for FeB. No other start was tried, so a lower state may exist, and a real alloy's spins may be disordered. The mixing energy is taken from each end member's own lowest state, which for NbB has no moments.", "In our tests on metals, r²SCAN made strong magnets' moments 14% too large on average, and gave moments to many that have no magnetic order, which can also shift a mixing energy.", "The formation energy is relative to bcc Nb, ferromagnetic bcc Fe and α-rhombohedral B.", "r²SCAN puts the magnetic metals Cr, Fe and Co too low in energy beside many of their compounds, so one that has been made can seem unstable, most of all where that element is among its competing phases. In our tests, the formation energies of CoSb, Co₂P, Zr₂Co, HfCo₂, FeGe, FeSi and Cr₃Si lay about 0.1 to 0.2 eV per atom above measured ones, but those of Pt's alloys with Cr or Fe (CrPt₃, FePt, FePt₃ and Fe₃Pt) lay about as far below."], "structure": {"cell": {"a": 3.252, "b": 8.616, "c": 3.101}, "sites": [[{"Fe": 0.233, "Nb": 0.767}, "4c", 0, 0.1444, 0.25], ["B", "4c", 0, 0.4428, 0.25]], "relaxed_in": "r²SCAN", "starting_structure": "one between the relaxed FeB and NbB, both begun in the structure of FeB, which is a calculated one from the Materials Project"}, "values": {"mixing_energy_meV_per_atom": 97.1, "interaction_parameter_eV_per_shared_site": 1.086, "formation_energy_eV_per_atom": -0.617, "net_spin_moment_μB_per_atom": 0.3, "mean_sizes_of_spin_moments_in_atomic_spheres_μB": {"Fe": 2.62}, "density_g_per_cm3": 7.27, "volume_Å3_per_atom": 10.86, "volume_above_vegards_law_percent": 2.8}, "ground_state": {"method": "r²SCAN", "program": "dft", "energy_above_hull_meV_per_atom": 123}, "notes_on_the_results": {"notes": ["Among measured and predicted phases the hull is of Nb3B4 (Immm), Nb5B6 (Cmmm) and Fe, and lies 26 meV per atom below the end members in this structure, from which the mixing energy is taken.", "The mixing energy takes the end members on the cell's own k-points, and would be 96.9 meV per atom with them on their usual meshes. In our tests on small cells of metals, the k-points left errors of up to 4 meV per atom in the mixing energy.", "The structure is the supercell's average, in FeB's symmetry, and the atoms lie up to 0.11 Å from its sites. A learned potential took the relaxation's first steps, and DFT finished it."]}, "run_times": {"this_property": ["r²SCAN single point, 12 runs: from 6 s (4 atoms, 270 k-points, spin-polarised) to 12 s (8 atoms, 720 k-points, spin-polarised, light settings) on 4 vCPUs (AMD EPYC), summing to 1.8 min.", "r²SCAN single point, 8 runs (spin-polarised): from 4 s (8 atoms, 720 k-points, light settings) to 7 s (8 atoms, 1,352 k-points) on 16 vCPUs (AMD EPYC), summing to 45 s.", "r²SCAN relaxation, 6 runs (spin-polarised): from 7 s (4 atoms, 1,200 k-points, 7 steps) to 17 s (16 atoms, 330 k-points, 9 steps) on 16 vCPUs (AMD EPYC), summing to 63 s.", "r²SCAN relaxation, 2 runs (4 atoms, 1,200 k-points): 6 s (2 steps) and 24 s (8 steps) on 4 vCPUs (AMD EPYC).", "r²SCAN single point with band energies (4 atoms, 6,912 k-points, bands at 1,002 k-points, spin-polarised): 8 s on 16 vCPUs (AMD EPYC).", "The learned potential PET-MAD, first guess at the structure, which DFT may not use (4 atoms): 10 s on 4 vCPUs (AMD EPYC).", "r²SCAN single point, 5 runs (4 atoms): from 3 s (972 k-points, light settings) to 16 s (2,250 k-points) on 4 vCPUs (AMD EPYC), summing to 34 s.", "r²SCAN single point, 2 runs (spin-polarised): 29 s (4 atoms, 2,250 k-points) and 5.0 min (60 atoms, 150 k-points) on 16 vCPUs (Intel Xeon).", "r²SCAN relaxation (4 atoms, 864 k-points, 6 steps): 6 s on 4 vCPUs (AMD EPYC).", "r²SCAN relaxation, 2 runs: 9 s (4 atoms, 4,400 k-points, 6 steps) and 4.0 min (60 atoms, 80 k-points, spin-polarised, 5 steps) on 16 vCPUs (AMD EPYC).", "r²SCAN single point with band energies (4 atoms, 972 k-points, bands at 704 k-points): 8 s on 4 vCPUs (AMD EPYC).", "The learned potential PET-OMat, relaxations of the shaken end members, with the choice of their supercell (60 atoms): 17 s on 4 vCPUs (AMD EPYC).", "icet and the learned potential PET-OMat, search for a special quasirandom structure, and its relaxation to start DFT from (60 atoms): 28 s on 4 vCPUs (AMD EPYC).", "Together these used 3.3 vCPU-hours.", "Its runs, timed or not, include those on its pure end members."]}}